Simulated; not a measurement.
{"formula": "ZrTi2Ge", "space_group": "Cmcm", "property": "a calculation that gave no result", "of": {"calculation": "magnetocrystalline anisotropy", "settings": {"functional": "r2SCAN", "self-consistent": false}}, "method": {"name": "magnetocrystalline anisotropy, for the crystal as relaxed in r²SCAN", "program": "dft"}, "caution": "The crystal's structure or ground state is in some doubt; see the notes after the results.", "structure": {"cell": {"a": 3.853, "b": 19.504, "c": 3.843}, "sites": [["Zr", "4c", 0, 0.1962, 0.25], ["Ti", "4c", 0, 0.5566, 0.25], ["Ti", "4c", 0, 0.9419, 0.25], ["Ge", "4c", 0, 0.341, 0.25]], "relaxed_in": "r²SCAN", "starting_structure": "a calculated one from the Alexandria database"}, "ground_state": {"method": "r²SCAN", "program": "dft", "energy_above_hull_meV_per_atom": 4, "magnetic_order": "antiferromagnetic"}, "notes_on_the_results": {"notes": ["The anisotropy is not settled, since the spins' response to spin–orbit coupling could not be solved.", "The remaining notes are on the crystal's structure and ground state.", "Only some starts reach its moments, and DFT often gives such a metal moments that the real one lacks, so this one's may not be real."]}, "run_times": {"this_calculation": ["r²SCAN single point with force-theorem magnetic anisotropy, stopped by an error (16 atoms, 200 k-points, spin-polarised): 95 s on 16 vCPUs (AMD EPYC)."]}}